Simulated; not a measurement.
{"formula": "CaTiSe3", "space_group": "P6_3/mmc", "property": "electric field gradients and quadrupole couplings", "method": {"name": "r²SCAN+rVV10", "program": "dft", "known_error": "In our tests on 74 crystals, 83 quadrupole couplings of various elements lay typically 10% from the measured ones, and within 25% four times in five, though small ones can be far off."}, "notes": ["The gradients are for atoms at rest. Vzz is the tensor's principal value of largest size. A coupling is the size of eQVzz/h, for the isotope's tabulated quadrupole moment Q (Stone, IAEA, INDC(NDS)-0833, 2021)."], "caution": "Some of these results are doubtful; see the notes after them.", "values": {"sites": {"Ca": {"Vzz_1e21_V_per_m2": 0.97, "asymmetry": 0.0, "isotope": "43Ca", "quadrupole_coupling_size_MHz": 0.958, "highest_NQR_line_MHz": 0.205}, "Ti": {"Vzz_1e21_V_per_m2": -2.97, "asymmetry": 0.0, "Vzz_axis": "along c", "isotope": "49Ti", "quadrupole_coupling_size_MHz": 17.7, "highest_NQR_line_MHz": 3.79}, "Se": {"Vzz_1e21_V_per_m2": -2.08, "asymmetry": 0.03}}}, "structure": {"cell": {"a": 6.81, "c": 5.896}, "sites": [["Ca", "2c", "1/3", "2/3", 0.25], ["Ti", "2a", 0, 0, 0], ["Se", "6h", 0.8253, 0.6506, 0.25]], "relaxed_in": "r²SCAN+rVV10", "starting_structure": "a guess, made by putting other elements into another crystal's structure, and relaxing or resizing it with learned potentials"}, "ground_state": {"method": "r²SCAN+rVV10", "program": "dft", "energy_above_hull_meV_per_atom": 290, "magnetic_order": "none"}, "notes_on_the_results": {"notes": ["At Ca and Se, a coarser mesh of k-points may change the gradient by up to a quarter, or by 0.04 × 10²¹ V/m² where it is small."]}, "run_times": {"this_property": ["r²SCAN+rVV10 single point with electric field gradients, 2 runs (10 atoms): 9 s (1,100 k-points) and 16 s (2,016 k-points) on 16 vCPUs (AMD EPYC)."]}}